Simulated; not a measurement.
{"formula": "K4NaNi3F12", "space_group": "Im-3m", "property": "Bader charges", "method": {"name": "r²SCAN+U (U = 2.4 eV on Ni), with Bader's analysis of the density", "program": "our DFT code", "known_error": "In our tests on over 100 crystals, our DFT code's and VASP's mean charges of an element differed by 0.01 e in the median, and by about 0.3 e at most, in perchlorates, where our DFT code's match a calculation with all the electrons."}, "notes": ["A Bader charge is not an oxidation state: in a salt it's usually smaller, and in an alloy it also counts how the atoms share the space.", "Our own script averages the atoms' charges, and gives any maximum of the density on a bond between two like atoms of a non-metal or metalloid to those atoms.", "Electrons between the atoms, as in an electride, count as an atom's unless the density has a maximum there.", "The remaining notes are on the crystal's structure and ground state.", "A non-collinear magnetic order, of which none was calculated, may be lower.", "r²SCAN+U can choose the wrong magnetic order, or give one to a crystal that really has none."], "caution": "The crystal's structure or ground state is in some doubt; see the notes after the results.", "structure": {"cell": {"a": 8.078}, "sites": [["K", "8c", 0.25, 0.25, 0.25], ["Na", "2a", 0, 0, 0], ["Ni", "6b", 0, 0.5, 0.5], ["F", "12d", 0.25, 0, 0.5], ["F", "12e", 0.2684, 0, 0]], "relaxed_in": "r²SCAN+U (U = 2.4 eV on Ni)", "starting_structure": "a calculated one from the Alexandria database"}, "values": {"mean_charges_e": {"K": 0.9, "Na": 0.9, "Ni": 1.57, "F": -0.77}, "mean_basin_volumes_Å3": {"K": 17.7, "Na": 7.0, "Ni": 8.1, "F": 13.5}}, "ground_state": {"method": "r²SCAN+U", "program": "our DFT code", "energy_above_hull_meV_per_atom": 19, "magnetic_order": "antiferromagnetic"}, "notes_on_the_results": {"notes": ["The remaining notes are on the crystal's structure and ground state.", "In its magnetic order, a distortion strains the crystal by up to 0.9% and shifts atoms by up to 0.01 Å, which is averaged out in the structure that is given.", "The ground state's Fermi level lies about 0.2 eV below a gap of about 3.2 eV, with 2 holes between them for every 40 atoms. A functional without exact exchange, or a high symmetry, can spread out a carrier that the real crystal traps.", "The crystal comes out as a metal with its U, which suits insulators: a U favours moments, and an order of charges or orbitals that would open a gap can be missed."]}, "run_times": {"this_property": ["Our DFT code, r²SCAN+U single point with Bader charges (40 atoms, 256 k-points, spin-polarised): 2.1 min on 16 vCPUs (Intel Xeon)."]}}